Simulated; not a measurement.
{"material": "amorphous Ga₀.₇La₀.₃O₁.₅ on monolayer WS₂", "family": "amorphous insulators on monolayer channels", "design": {"channel": "WS2", "host": "Ga", "guest": "La", "share": 0.3, "nitrogen": 0}, "what": "one periodic stack of amorphous Ga₀.₇La₀.₃O₁.₅ and monolayer WS₂, with two interfaces", "formula": "Ga35La15W12H8O79S24", "method": "A stack is periodic, with one perfect trigonal prismatic sheet of 12 formula units between the two faces of a film of the insulator. The film was melted and quenched alone by the learned potential PET-MAD, with every mass set to 25 u, and four hydrogens on each face, which extra anions balance (two H₂O in an oxide). Restraints kept it within 21 Å, the anions apart, and each hydrogen on an anion near its face. That potential, with D3's dispersion, laid the sheet on the film and set the stack's height. Then r²SCAN+rVV10 relaxed its atoms for up to about eight steps at Γ, and r²SCAN at one other k-point lined up the sheet and the film's middle by the potentials at their atoms. The insulator's edges are medians over 6 cells of the glass alone, which PET-MAD quenched and r²SCAN relaxed. They are from PBE0 with 1/ε∞ of exact exchange, in one snapshot of PET-MAD's zero-point and 300 K vibrations. The sheet is cut from the 2H crystal, as r²SCAN+rVV10 relaxes that. Its edges are the free sheet's in HSE06, each moved as spin–orbit coupling moves r²SCAN's. The code is our DFT code, but for the crystal, the spin–orbit shifts and the glass's ε∞, which are VASP's.", "check_against_measurements": {"summary": "This method failed its check, against 20 barriers for holes by photoemission on MoS₂ and WS₂ of one or more layers. A change of insulator was 1.31 eV off (root mean square), where 0.5 was allowed and predicting no change gives 1.28. The values were 1.0 eV off, and the worst, one each of TiO₂ and ZnO, 2.5 eV. Three changes of channel on silica were 0.95 eV off, against 0.57. Six conduction edges by internal photoemission were from 0.4 eV too low to 1.4 eV too high. These figures are from before hydrogen was tethered to the anions in the melt. The channel's gap, which the barrier for electrons subtracts, is unchecked, as are the density, the permittivity and the bonds.", "properties": {}}, "caveats": ["The barriers rest on the dipoles of the film's faces, which the potential and the assumed amount of hydrogen set, and the standard errors leave that out. The potential feels no long-range field, and nothing keeps a film unpolarised. So a stack's barriers are for the film's middle, between faces whose own can differ by 2 eV. An insulator that is grown on a sheet may meet it quite differently, and its screening of the sheet's gap isn't included.", "A stack has a gap if r²SCAN gives it over 0.3 eV at its one k-point. The others are averaged in, and the mean is unsound if they are the majority.", "By our own rule, a cell is partly crystallised if its cations' strongest Bragg peak is over half a perfect crystal's. Glassy ones have 0.15 to 0.4 of it, and some lie between.", "The hybrid's gaps of these glasses can miss those of real films by about 2 eV either way. Silica's is 9.9 eV against a measured 8.9 (Afanas'ev and Stesmans, 2000).", "The quick quench leaves defects in some films, such as molecules of water, or silicon with under four anions."], "this_stack": {"electron_barrier_ev": 1.401, "hole_barrier_ev": 1.574, "r2scan_gap_at_one_k_point_ev": 2.312}, "mean_of_all_stacks": {"electron_barrier_ev": 1.283, "hole_barrier_ev": 1.693, "percent_with_a_gap": 100.0}, "partly_crystallised": false, "strongest_bragg_peak_of_the_cations": 0.203, "closest_pair_across_without_hydrogen": {"atoms": "S–O", "angstrom": 2.87}, "hydrogens_on_no_anion": 0, "quench_ps": 14.7, "structure_from_learned_potential": {"lattice_angstrom": [[10.97, 0.0, 0.0], [-5.485, 9.5, 0.0], [0.0, 0.0, 25.111]], "sites_fractional": [["W", 0.1712, 0.6599, 0.0485], ["S", 0.8378, 0.3265, 0.9864], ["S", 0.8376, 0.325, 0.11], ["W", 0.3383, 0.9927, 0.0483], ["S", 0.0042, 0.66, 0.9865], ["S", 0.0047, 0.6596, 0.1107], ["W", 0.171, 0.1589, 0.0485], ["S", 0.8381, 0.8259, 0.9858], ["S", 0.8383, 0.8278, 0.1104], ["W", 0.3368, 0.4914, 0.0499], ["S", 0.0054, 0.16, 0.986], ["S", 0.0037, 0.1593, 0.1105], ["W", 0.5021, 0.8247, 0.0482], ["S", 0.1723, 0.493, 0.9871], ["S", 0.1698, 0.4931, 0.1112], ["W", 0.5044, 0.3256, 0.0491], ["S", 0.1707, 0.9925, 0.9861], ["S", 0.1713, 0.9922, 0.1104], ["W", 0.6718, 0.6606, 0.0489], ["S", 0.3384, 0.3269, 0.9868], ["S", 0.3369, 0.3243, 0.1113], ["W", 0.8388, 0.9925, 0.0478], ["S", 0.5018, 0.6553, 0.9877], ["S", 0.5048, 0.6606, 0.1111], ["W", 0.6702, 0.1598, 0.0478], ["S", 0.337, 0.8252, 0.9859], ["S", 0.3376, 0.8263, 0.1107], ["W", 0.8384, 0.4933, 0.0488], ["S", 0.5042, 0.1602, 0.986], ["S", 0.5052, 0.159, 0.111], ["W", 0.004, 0.8259, 0.0486], ["S", 0.6709, 0.4935, 0.9871], ["S", 0.6719, 0.4946, 0.1109], ["W", 0.0045, 0.3256, 0.0484], ["S", 0.6704, 0.992, 0.9861], ["S", 0.6709, 0.992, 0.1087], ["O", 0.2633, 0.7925, 0.6264], ["Ga", 0.1176, 0.1815, 0.4559], ["Ga", 0.3378, 0.1028, 0.5325], ["La", 0.6138, 0.1768, 0.3802], ["O", 0.7708, 0.7148, 0.4049], ["Ga", 0.7628, 0.8652, 0.3616], ["O", 0.0032, 0.4955, 0.8812], ["O", 0.4375, 0.3624, 0.6713], ["O", 0.9365, 0.0273, 0.3585], ["O", 0.46, 0.7906, 0.5351], ["Ga", 0.5703, 0.8763, 0.2668], ["O", 0.2183, 0.3496, 0.7547], ["O", 0.7493, 0.1169, 0.5756], ["La", 0.2718, 0.3462, 0.5967], ["O", 0.357, 0.7007, 0.7366], ["La", 0.5948, 0.724, 0.5986], ["O", 0.8058, 0.9132, 0.6348], ["O", 0.4585, 0.0267, 0.5589], ["La", 0.1511, 0.5108, 0.8015], ["O", 0.1062, 0.4269, 0.2893], ["O", 0.7606, 0.8547, 0.5164], ["O", 0.6025, 0.6503, 0.7929], ["Ga", 0.8378, 0.5797, 0.2459], ["O", 0.4423, 0.9501, 0.4267], ["Ga", 0.4278, 0.8112, 0.3815], ["O", 0.5367, 0.8959, 0.6565], ["Ga", 0.2782, 0.5999, 0.2869], ["O", 0.4225, 0.7145, 0.2402], ["O", 0.0553, 0.8649, 0.3184], ["Ga", 0.0668, 0.8751, 0.2413], ["O", 0.892, 0.7728, 0.7577], ["Ga", 0.5848, 0.0471, 0.6124], ["Ga", 0.5426, 0.7258, 0.7409], ["O", 0.3572, 0.6443, 0.425], ["O", 0.7793, 0.4094, 0.2129], ["O", 0.6241, 0.8757, 0.3977], ["Ga", 0.0593, 0.1875, 0.7782], ["O", 0.6339, 0.3954, 0.3967], ["O", 0.9987, 0.6018, 0.7937], ["O", 0.0817, 0.5673, 0.6774], ["O", 0.6782, 0.9122, 0.7548], ["La", 0.9611, 0.0404, 0.5677], ["O", 0.5981, 0.6603, 0.6852], ["O", 0.5416, 0.1503, 0.6617], ["O", 0.3708, 0.491, 0.5182], ["O", 0.4526, 0.2767, 0.5677], ["Ga", 0.3208, 0.8348, 0.556], ["O", 0.7494, 0.2147, 0.4495], ["O", 0.2596, 0.7187, 0.3364], ["Ga", 0.2778, 0.6502, 0.6663], ["O", 0.1359, 0.8585, 0.7027], ["O", 0.3742, 0.3641, 0.4038], ["Ga", 0.5397, 0.3017, 0.632], ["O", 0.1246, 0.3452, 0.4257], ["Ga", 0.1205, 0.022, 0.6938], ["O", 0.8094, 0.2691, 0.3086], ["O", 0.3504, 0.5753, 0.6246], ["Ga", 0.9616, 0.4506, 0.3133], ["O", 0.1552, 0.8113, 0.4149], ["O", 0.933, 0.7169, 0.6127], ["O", 0.6285, 0.7811, 0.8834], ["O", 0.8066, 0.1624, 0.6966], ["O", 0.9442, 0.547, 0.3767], ["La", 0.6584, 0.9942, 0.4861], ["O", 0.2743, 0.1206, 0.7442], ["Ga", 0.7857, 0.7267, 0.4808], ["O", 0.1457, 0.0486, 0.4228], ["O", 0.1874, 0.1994, 0.3075], ["La", 0.9638, 0.1507, 0.2814], ["Ga", 0.2903, 0.4687, 0.3933], ["Ga", 0.0998, 0.7473, 0.4821], ["O", 0.2177, 0.8913, 0.809], ["La", 0.8929, 0.3418, 0.6306], ["O", 0.4041, 0.1783, 0.8548], ["Ga", 0.3387, 0.6284, 0.4974], ["Ga", 0.6918, 0.2477, 0.2482], ["Ga", 0.0932, 0.7273, 0.3462], ["O", 0.0834, 0.0832, 0.8313], ["O", 0.9812, 0.0499, 0.7262], ["O", 0.2079, 0.177, 0.5197], ["Ga", 0.3628, 0.3174, 0.737], ["O", 0.5948, 0.1161, 0.79], ["Ga", 0.7941, 0.9879, 0.6961], ["Ga", 0.596, 0.2819, 0.809], ["O", 0.9478, 0.2621, 0.7972], ["La", 0.435, 0.9651, 0.7256], ["O", 0.3748, 0.5372, 0.3282], ["O", 0.5222, 0.2015, 0.2769], ["Ga", 0.7769, 0.5602, 0.3709], ["O", 0.7524, 0.3715, 0.7562], ["O", 0.4225, 0.1539, 0.465], ["O", 0.9404, 0.1269, 0.4845], ["O", 0.3083, 0.5049, 0.8638], ["O", 0.7327, 0.889, 0.2896], ["O", 0.6914, 0.3949, 0.8651], ["La", 0.8226, 0.8659, 0.8269], ["La", 0.4428, 0.3628, 0.3154], ["Ga", 0.121, 0.0421, 0.3504], ["O", 0.874, 0.4397, 0.5524], ["O", 0.6752, 0.5829, 0.5341], ["Ga", 0.0772, 0.7251, 0.6471], ["La", 0.553, 0.5311, 0.8692], ["Ga", 0.8196, 0.5671, 0.5683], ["O", 0.7195, 0.4526, 0.6335], ["O", 0.2543, 0.9345, 0.2351], ["O", 0.0488, 0.0343, 0.2212], ["Ga", 0.057, 0.7791, 0.7711], ["O", 0.5109, 0.3809, 0.7828], ["La", 0.5039, 0.3932, 0.4767], ["Ga", 0.3773, 0.0132, 0.2878], ["Ga", 0.2369, 0.0641, 0.818], ["O", 0.8249, 0.6779, 0.8666], ["Ga", 0.8731, 0.5433, 0.8536], ["O", 0.4984, 0.9506, 0.3161], ["O", 0.2081, 0.9051, 0.525], ["O", 0.1539, 0.0975, 0.6296], ["O", 0.3343, 0.073, 0.3516], ["O", 0.463, 0.494, 0.2272], ["O", 0.0101, 0.6172, 0.2796], ["La", 0.9618, 0.3539, 0.4894], ["O", 0.6719, 0.0674, 0.2266], ["O", 0.7148, 0.5452, 0.3024], ["La", 0.7169, 0.5584, 0.7215], ["Ga", 0.7814, 0.221, 0.7618], ["O", 0.917, 0.6751, 0.4959], ["O", 0.9101, 0.7409, 0.2094], ["Ga", 0.2986, 0.0035, 0.4223], ["O", 0.041, 0.2983, 0.5808], ["O", 0.1819, 0.6498, 0.514], ["H", 0.1454, 0.1082, 0.2172], ["H", 0.5095, 0.4933, 0.1948], ["H", 0.6712, 0.0535, 0.1881], ["H", 0.4623, 0.5849, 0.228], ["H", 0.9634, 0.4236, 0.9083], ["H", 0.6163, 0.8316, 0.9123], ["H", 0.2799, 0.5136, 0.8995], ["H", 0.4142, 0.1315, 0.8857]]}, "structure_after_r2scan": {"lattice_angstrom": [[10.97, 0.0, 0.0], [-5.485, 9.5, 0.0], [0.0, 0.0, 25.111]], "sites_fractional": [["W", 0.1485, 0.6311, 0.0494], ["S", 0.8153, 0.2978, 0.9865], ["S", 0.8155, 0.2964, 0.1112], ["W", 0.3155, 0.9637, 0.0493], ["S", 0.9822, 0.6314, 0.9869], ["S", 0.9824, 0.6302, 0.1122], ["W", 0.1485, 0.1302, 0.0494], ["S", 0.8174, 0.797, 0.9868], ["S", 0.8162, 0.7994, 0.1121], ["W", 0.315, 0.463, 0.0503], ["S", 0.983, 0.1307, 0.9861], ["S", 0.981, 0.1305, 0.1113], ["W", 0.4805, 0.7968, 0.0487], ["S", 0.1495, 0.4644, 0.9874], ["S", 0.1473, 0.4633, 0.1122], ["W", 0.4818, 0.2974, 0.0498], ["S", 0.1483, 0.9634, 0.9868], ["S", 0.1492, 0.9635, 0.1118], ["W", 0.6498, 0.6327, 0.0498], ["S", 0.3158, 0.2977, 0.9871], ["S", 0.3145, 0.2958, 0.1126], ["W", 0.816, 0.9637, 0.0483], ["S", 0.4807, 0.6283, 0.9877], ["S", 0.4819, 0.6323, 0.1119], ["W", 0.6486, 0.131, 0.0485], ["S", 0.3142, 0.7971, 0.9863], ["S", 0.3154, 0.7975, 0.112], ["W", 0.8166, 0.4646, 0.0495], ["S", 0.4813, 0.1313, 0.9867], ["S", 0.4827, 0.1304, 0.112], ["W", 0.9819, 0.7968, 0.05], ["S", 0.649, 0.4654, 0.9879], ["S", 0.6497, 0.4653, 0.1121], ["W", 0.9815, 0.2966, 0.0488], ["S", 0.6483, 0.9639, 0.9862], ["S", 0.6485, 0.9629, 0.1102], ["O", 0.2777, 0.8084, 0.6277], ["Ga", 0.1275, 0.1943, 0.4559], ["Ga", 0.345, 0.1153, 0.5334], ["La", 0.6271, 0.1911, 0.3792], ["O", 0.7855, 0.7288, 0.4035], ["Ga", 0.7764, 0.8777, 0.3609], ["O", 0.9773, 0.47, 0.8771], ["O", 0.4451, 0.3742, 0.6748], ["O", 0.9505, 0.04, 0.3589], ["O", 0.4717, 0.8057, 0.536], ["Ga", 0.5857, 0.8917, 0.2666], ["O", 0.2101, 0.3456, 0.7548], ["O", 0.7569, 0.1269, 0.5758], ["La", 0.28, 0.3572, 0.5971], ["O", 0.352, 0.7079, 0.7345], ["La", 0.6047, 0.7302, 0.5964], ["O", 0.8092, 0.9235, 0.6334], ["O", 0.4646, 0.0405, 0.5609], ["La", 0.1551, 0.5076, 0.8056], ["O", 0.1221, 0.4421, 0.289], ["O", 0.7739, 0.8662, 0.5149], ["O", 0.5799, 0.6433, 0.7908], ["Ga", 0.8563, 0.5957, 0.2456], ["O", 0.4591, 0.9664, 0.4265], ["Ga", 0.4422, 0.8248, 0.3822], ["O", 0.5617, 0.9204, 0.6602], ["Ga", 0.2946, 0.6147, 0.2872], ["O", 0.4391, 0.7281, 0.2401], ["O", 0.0724, 0.8803, 0.3185], ["Ga", 0.0837, 0.8921, 0.2417], ["O", 0.8937, 0.768, 0.7506], ["Ga", 0.5933, 0.0624, 0.6128], ["Ga", 0.5354, 0.7311, 0.7385], ["O", 0.3675, 0.6587, 0.4264], ["O", 0.7966, 0.4251, 0.2121], ["O", 0.6368, 0.8863, 0.3973], ["Ga", 0.0468, 0.1823, 0.7766], ["O", 0.645, 0.41, 0.3955], ["O", 0.0159, 0.6015, 0.7904], ["O", 0.0795, 0.5756, 0.6707], ["O", 0.6772, 0.9134, 0.7564], ["La", 0.9674, 0.0527, 0.5685], ["O", 0.6064, 0.6755, 0.6842], ["O", 0.5498, 0.1656, 0.6624], ["O", 0.3866, 0.5068, 0.5194], ["O", 0.461, 0.2912, 0.5687], ["Ga", 0.3311, 0.8485, 0.5564], ["O", 0.7616, 0.2283, 0.4487], ["O", 0.2756, 0.7332, 0.3367], ["Ga", 0.2751, 0.6533, 0.6649], ["O", 0.1379, 0.8651, 0.6997], ["O", 0.3834, 0.3768, 0.4055], ["Ga", 0.5473, 0.3163, 0.6328], ["O", 0.1354, 0.3584, 0.4258], ["Ga", 0.1064, 0.0203, 0.6934], ["O", 0.8252, 0.2857, 0.3086], ["O", 0.3576, 0.5866, 0.6241], ["Ga", 0.9784, 0.4667, 0.3134], ["O", 0.1716, 0.8255, 0.415], ["O", 0.9521, 0.7388, 0.603], ["O", 0.6532, 0.7793, 0.891], ["O", 0.8084, 0.1776, 0.6995], ["O", 0.9592, 0.5613, 0.3764], ["La", 0.6726, 0.0074, 0.4856], ["O", 0.2674, 0.1186, 0.7435], ["Ga", 0.8013, 0.7395, 0.4795], ["O", 0.1584, 0.0617, 0.4236], ["O", 0.2023, 0.2146, 0.3089], ["La", 0.9808, 0.1681, 0.2828], ["Ga", 0.302, 0.4836, 0.3941], ["Ga", 0.1109, 0.759, 0.4818], ["O", 0.2152, 0.8895, 0.805], ["La", 0.8993, 0.3504, 0.6304], ["O", 0.3842, 0.1616, 0.8575], ["Ga", 0.3503, 0.6418, 0.4987], ["Ga", 0.7081, 0.2644, 0.2485], ["Ga", 0.1098, 0.7425, 0.3465], ["O", 0.0697, 0.0737, 0.8294], ["O", 0.9671, 0.0453, 0.7253], ["O", 0.2155, 0.1885, 0.5206], ["Ga", 0.3563, 0.3145, 0.7383], ["O", 0.5835, 0.1152, 0.7879], ["Ga", 0.7685, 0.9908, 0.6921], ["Ga", 0.5729, 0.2642, 0.8184], ["O", 0.9417, 0.2584, 0.8004], ["La", 0.4183, 0.971, 0.7228], ["O", 0.3899, 0.5528, 0.3296], ["O", 0.5383, 0.2181, 0.277], ["Ga", 0.7919, 0.5743, 0.3706], ["O", 0.7604, 0.384, 0.776], ["O", 0.433, 0.1665, 0.4666], ["O", 0.9499, 0.1412, 0.4842], ["O", 0.3145, 0.5114, 0.8695], ["O", 0.7475, 0.9038, 0.2893], ["O", 0.6687, 0.3744, 0.8747], ["La", 0.8175, 0.8586, 0.8188], ["La", 0.4567, 0.376, 0.3175], ["Ga", 0.1355, 0.056, 0.3512], ["O", 0.8714, 0.4426, 0.5525], ["O", 0.6869, 0.5963, 0.5334], ["Ga", 0.0847, 0.7389, 0.6426], ["La", 0.5547, 0.5264, 0.8693], ["Ga", 0.8273, 0.5768, 0.5679], ["O", 0.7274, 0.4708, 0.6361], ["O", 0.2715, 0.9525, 0.2347], ["O", 0.0678, 0.0522, 0.2218], ["Ga", 0.0565, 0.7708, 0.7666], ["O", 0.5009, 0.3697, 0.7862], ["La", 0.5162, 0.4054, 0.4772], ["Ga", 0.3932, 0.0292, 0.288], ["Ga", 0.223, 0.0558, 0.8161], ["O", 0.8038, 0.6472, 0.8486], ["Ga", 0.8483, 0.5051, 0.8398], ["O", 0.5139, 0.9664, 0.3156], ["O", 0.2167, 0.9161, 0.525], ["O", 0.1574, 0.1101, 0.6313], ["O", 0.3504, 0.0888, 0.3522], ["O", 0.4729, 0.5009, 0.2279], ["O", 0.0279, 0.6333, 0.2793], ["La", 0.9722, 0.3688, 0.4889], ["O", 0.6887, 0.0846, 0.2265], ["O", 0.7319, 0.56, 0.3016], ["La", 0.6996, 0.5542, 0.7253], ["Ga", 0.7764, 0.2234, 0.7662], ["O", 0.925, 0.6762, 0.4906], ["O", 0.9289, 0.7573, 0.2089], ["Ga", 0.313, 0.0176, 0.423], ["O", 0.0514, 0.3131, 0.5807], ["O", 0.192, 0.6614, 0.5152], ["H", 0.1658, 0.1253, 0.22], ["H", 0.5354, 0.506, 0.1999], ["H", 0.6856, 0.0704, 0.1883], ["H", 0.4778, 0.5945, 0.2291], ["H", 0.9275, 0.3842, 0.8975], ["H", 0.579, 0.8023, 0.8903], ["H", 0.2754, 0.4973, 0.9051], ["H", 0.3882, 0.1106, 0.8884]]}, "definitions": "The barrier for holes is the channel's valence edge less the insulator's, and that for electrons is the insulator's conduction edge less the channel's. By our own rule, the glass's valence edge passes over one filled level for every 20 anions, which in oxides usually puts it 0.2 to 0.7 eV under the highest, and with nitrogen can put it further. Its conduction edge passes over up to as many empty levels that are spread over fewer than ten atoms.", "run_times": ["r²SCAN and HSE06 on the channel in our DFT code, 2 runs (3 to 12 atoms): 22 to 28 s each on 16 vCPUs (AMD EPYC, Intel Xeon).", "melt, quench and vibrations of the glass with PET-MAD, 6 runs (110 atoms): 2,266 to 2,457 s each on 4 vCPUs (AMD EPYC).", "r²SCAN relaxation of the glass in our DFT code, 6 runs (110 atoms): 172 to 294 s each on 16 vCPUs (AMD EPYC, Intel Xeon).", "levels of the glass in our DFT code, once with HSE06 and twice with dielectric-dependent PBE0, 6 runs (110 atoms): 344 to 837 s each on 16 vCPUs (AMD EPYC, Intel Xeon).", "melt and quench of the film with PET-MAD, 16 runs (137 atoms): 1,818 to 2,913 s each on 4 vCPUs (AMD EPYC).", "relaxation of the sheet on the film with PET-MAD and D3, 16 runs (173 atoms): 175 to 677 s each on 4 vCPUs (AMD EPYC, Intel Xeon).", "r²SCAN+rVV10 relaxation of the stack in our DFT code, 16 runs (173 atoms): 71 to 348 s each on 16 vCPUs (AMD EPYC, Intel Xeon)."]}